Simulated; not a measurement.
{"formula": "CuZn2Ga8", "space_group": "P4/mmm", "property": "electric field gradients and quadrupole couplings", "method": {"name": "r²SCAN", "program": "dft", "known_error": "In our tests on 74 crystals, 83 quadrupole couplings of various elements lay typically 10% from the measured ones, and within 25% four times in five, though small ones can be far off."}, "notes": ["The gradients are for atoms at rest. Vzz is the tensor's principal value of largest size. A coupling is the size of eQVzz/h, for the isotope's tabulated quadrupole moment Q (Stone, IAEA, INDC(NDS)-0833, 2021). A site's number counts its element's sites in the structure's order."], "caution": "Some of these results are doubtful; see the notes after them.", "structure": {"cell": {"a": 3.999, "c": 11.465}, "sites": [["Cu", "1a", 0, 0, 0], ["Zn", "2g", 0, 0, 0.3244], ["Ga", "2e", 0, 0.5, 0.5], ["Ga", "2h", 0.5, 0.5, 0.3081], ["Ga", "4i", 0, 0.5, 0.1342]], "relaxed_in": "r²SCAN", "starting_structure": "a calculated one from the Alexandria database"}, "values": {"sites": {"Cu": {"Vzz_1e21_V_per_m2": -0.47, "asymmetry": 0.0, "Vzz_axis": "along c", "isotope": "63Cu", "quadrupole_coupling_size_MHz": 2.51, "highest_NQR_line_MHz": 1.25}, "Zn": {"Vzz_1e21_V_per_m2": 1.03, "asymmetry": 0.0, "isotope": "67Zn", "quadrupole_coupling_size_MHz": 3.05, "highest_NQR_line_MHz": 0.915}, "Ga1": {"Vzz_1e21_V_per_m2": -1.71, "asymmetry": 0.4, "isotope": "69Ga", "quadrupole_coupling_size_MHz": 7.09, "highest_NQR_line_MHz": 3.64}, "Ga2": {"Vzz_1e21_V_per_m2": 0.5, "asymmetry": 0.0, "isotope": "69Ga", "quadrupole_coupling_size_MHz": 2.08, "highest_NQR_line_MHz": 1.04}, "Ga3": {"Vzz_1e21_V_per_m2": -3.81, "asymmetry": 0.54, "isotope": "69Ga", "quadrupole_coupling_size_MHz": 15.7, "highest_NQR_line_MHz": 8.25}}}, "ground_state": {"method": "r²SCAN", "program": "dft", "energy_above_hull_meV_per_atom": 123, "magnetic_order": "none"}, "notes_on_the_results": {"notes": ["At Cu, a coarser mesh of k-points changes the gradient by 9%.", "By Löwdin's projections, Cu's d orbitals hold 9.68 electrons, and dxy + dx²−y² − (dxz + dyz)/2 − dz² is 0.00, with z along the axis of Vzz. These counts move charge from anions to cations, so they compare only between sites with like neighbours, and to about 0.03 electron. A positive imbalance makes Vzz more positive, but uneven p orbitals, which aren't counted, often outweigh it.", "At Zn, Ga1, Ga2 and Ga3, a coarser mesh of k-points may change the gradient by up to a quarter, or by 0.04 × 10²¹ V/m² where it is small."]}, "run_times": {"this_property": ["r²SCAN single point with electric field gradients (11 atoms, 968 k-points): 12 s on 16 vCPUs (AMD EPYC).", "r²SCAN single point with electric field gradients (11 atoms, 486 k-points): 26 s on 4 vCPUs (AMD EPYC).", "r²SCAN single point (11 atoms, 432 k-points): 26 s on 4 vCPUs (AMD EPYC).", "Together these used 6.7 vCPU-minutes."]}}